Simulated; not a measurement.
{"formula": "Sr3Al2SbO9", "space_group": "P-3m1", "property": "Mössbauer parameters", "of": {"nucleus": "121Sb"}, "method": {"name": "r²SCAN", "program": "dft", "known_error": "In our tests its isomer shifts missed 16 measured ones by 0.5 mm/s on average, and its quadrupole couplings missed 83 measured ones of various elements, three of them Sb's, by 10% in the median."}, "notes": ["The parameters are for atoms at rest. Velocities are for the γ ray of 37.13 keV. The coupling is eQVzz, for the ground level's tabulated quadrupole moment Q of −543 mb (Stone, IAEA, INDC(NDS)-0833, 2021).", "The hyperfine field rests on the calculated magnetic order, leaves out its orbital and dipolar parts, and isn't given as a value. At Sb in Pd₂MnSb it was 15% too large (Phys. Rev. C 13, OSTI 7362589).", "The isomer shift is against InSb, from the density at the nucleus by a straight line that is fitted to the measured shifts of 16 sites. In our tests that line put InSb itself at +0.47 mm/s, and not at zero. How well it ranks similar crystals hasn't been tested.", "Spin–orbit coupling is left out, which can move the gradients at and beside Sb. In our tests it moved some heavy elements' by next to nothing, and Bi's in Bi₂Se₃ by over half.", "The gradients are those of the magnetic state, whose order, uneven filling of the orbitals or slight distortion can give a site a gradient or an asymmetry that the structure's symmetry forbids.", "The remaining notes are on the crystal's structure and ground state.", "r²SCAN can give a metal moments that are too large, or that the real one lacks, and can choose the wrong order."], "caution": "The crystal's structure or ground state is in some doubt; see the notes after the results.", "values": {"sites": {"Sb": {"isomer_shift_mm_per_s": 9.22, "quadrupole_coupling_mm_per_s": 0.27, "Vzz_1e21_V_per_m2": -0.62, "asymmetry": 0, "Vzz_axis": "along c", "contact_hyperfine_field_T": null}}}, "structure": {"cell": {"a": 5.449, "c": 6.714}, "sites": [["Sr", "1a", 0, 0, 0], ["Sr", "2d", "1/3", "2/3", 0.3251], ["Al", "2d", "1/3", "2/3", 0.84], ["Sb", "1b", 0, 0, 0.5], ["O", "3e", 0.5, 0, 0], ["O", "6i", 0.1693, 0.8307, 0.6702]], "relaxed_in": "r²SCAN", "starting_structure": "a calculated one from the Alexandria database"}, "ground_state": {"method": "r²SCAN", "program": "dft", "energy_above_hull_meV_per_atom": 37, "magnetic_order": "antiferromagnetic", "kind_of_order_is_decided_in_this_method": false}, "notes_on_the_results": {"notes": ["At Sb the calculation gives a contact hyperfine field of zero.", "By Löwdin's projections, Sb's valence shell holds 0.86 s and 1.78 p electrons, of which the p orbital along the axis of Vzz holds 0.59 electrons, and the two across it 0.59 each on average. These counts move charge from anions to cations, so they compare only between sites with like neighbours, and to about 0.03 electron. In our tests an imbalance of under 0.2 electron followed the gradient poorly. In a few test crystals an s electron was worth about −19 mm/s of shift, and a p electron +1.", "The remaining notes are on the crystal's structure and ground state.", "The magnetic order is undecided, since the lowest states are too close to rank with confidence.", "The ground state's Fermi level lies about 0.3 eV below a gap of about 3.6 eV, with 2 holes between them for every 30 atoms. The crystal's carriers and moments are those of holes in its anions' p bands. A functional without exact exchange spreads such holes too far, and so can a hybrid on the same symmetric structure. A real crystal would probably trap them, on single anions or in bonds between two, and not be a magnetic metal."]}, "run_times": {"this_property": ["r²SCAN single point with electric field gradients, 2 runs (30 atoms, spin-polarised): 22 s (144 k-points) and 23 s (400 k-points) on 16 vCPUs (AMD EPYC).", "r²SCAN single point (30 atoms, 243 k-points, spin-polarised): 20 s on 16 vCPUs (AMD EPYC).", "Together these used 17 vCPU-minutes."]}}